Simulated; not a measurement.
{"material": "amorphous SiO₂/largely crystalline HfO₂ with an oxide layer of 50% Be and 50% Ti", "family": "dipole layers between amorphous silica and largely crystalline hafnia", "design": {"dopant": "Ti", "codopant": "Be", "share": 50}, "added_cations_1e14_per_cm2": {"Be": 3.63, "Ti": 3.63}, "method": "Learned potentials made this structure. NEP89 quenched the two films, and PET-MAD relaxed them, and then, with every mass set to 25 u, melted the middle of the stack at 5000 K, held it at 3200 K for 4.5 ps, cooled it to 1400 K in 9 ps and then to 100 K, and relaxed it. r²SCAN at 500 eV (PAW, Γ point, dipole correction) then relaxed it for up to 12 steps, towards 0.12 eV/Å. Atoms tagged 0 stayed where the potentials put them, and those tagged 2 moved as one body. The undoped stacks' and crystalline oxides' values were calculated beforehand in the DFT code, with the same PAW files. A threshold shift is the vacuum step of a blank, which is the same stack with a layer of HfO₂, less this stack's.", "check_against_measurements": "This method missed its check: for six elements, differences between mean shifts were 0.32 V off, where 0.25 was allowed and predicting no change gives 0.44. That supports a large change's direction, and not its size. The other quantities are unchecked. No measured shift was compared for Be. Measured with Ti alone, in other stacks: about +0.25 V for 1 nm of its oxide (Maeng et al., Applied Physics Letters 96, 082905, 2010).", "limits": "There is no silicon channel, gate metal or fixed charge, and the layer was put at the interface by hand. The potentials have no explicit long-range electrostatics. PET-MAD's energies favour large dipoles more than r²SCAN's do, so it probably exaggerates differences between layers. The slab's free faces can set its gap. The melt's height is fixed by an assumed volume for each oxide, which the added thickness mostly repeats.", "note": "This is one small glass. Its step scatters from glass to glass by 0.6 to 1.2 V, depending on the layer, so only the mean of many is a prediction. A state's shares are as the DFT code divides it among the atoms, and another division would give other shares.", "zero_of_the_shifts": "The blank only adds HfO₂ to HfO₂, which should shift nothing, yet its vacuum step lies 0.26 ± 0.05 V from that of the stack with no layer, for an unknown cause. So the zero of these shifts is unsure by about that much, and those from the blank were mostly more negative than the measured ones.", "threshold_shift_of_all_cells_V": {"mean": 0.081, "standard_error": 0.068, "cells": 128, "mean_from_the_stack_with_no_layer": 0.345}, "r2SCAN": {"vacuum_step_hafnia_less_silica_eV": -1.258, "slab_gap_eV": 2.922, "highest_filled_state_shares": {"O": 0.95, "Si": 0.0, "Hf": 0.05, "Ti": 0.0, "Be": 0.0}, "lowest_empty_state_shares": {"O": 0.19, "Si": 0.01, "Hf": 0.02, "Ti": 0.77, "Be": 0.0}, "threshold_shift_V": -1.128, "largest_force_left_eV_per_angstrom": 0.387, "dopants": {"Be": {"effective_coordination_number": 3.43, "oxygen_bond_angstrom": 1.612, "share_of_its_oxygens_on_Si": 0.31, "share_of_its_oxygens_on_Hf": 0.69}, "Ti": {"effective_coordination_number": 4.36, "oxygen_bond_angstrom": 1.864, "share_of_its_oxygens_on_Si": 0.56, "share_of_its_oxygens_on_Hf": 0.5}}, "Si_O_Si_bridges": 38, "oxygens_on_one_Si": 19, "O_O_bonds": 0}, "structure_from_the_learned_potentials": {"cell_angstrom": [10.5, 10.5, 28.0], "elements": "O Si Si Si O O O Si O O O Si Si O Si O Si Si Si O Si O O Si O O O Si Si O O O O O Si O O Si O O Si O O O O Si O O Si O O O O Si O Si O O O Si Si O O Si O O O O O O O O Hf O O Hf O O O O Hf O O Hf Hf O Hf O O O Hf O Hf O O O O O Hf O Hf O O O Hf O O Hf O O Hf Hf O O Hf O O O O Hf Hf O O O O Hf O Hf O O Hf O O O Hf O O O Hf O Hf O O Hf O O O Ti O Be Ti O O O Be O O O Ti Be Be O O Ti", "tags": "11100011111001000110111001011001110001011000001100101011000001110010000121212211121221122211111221212111221211112122221122111122221211222222112111111111111111111111", "positions_angstrom": [[4.634, 5.913, 11.178], [3.701, 4.566, 11.176], [6.364, 7.437, 9.022], [1.159, 3.825, 5.843], [6.919, 7.622, 5.858], [6.469, 1.469, 6.08], [10.26, 4.183, 9.782], [6.24, 5.874, 11.447], [1.782, 9.104, 12.902], [7.6, 1.93, 10.84], [5.316, 8.432, 9.771], [8.874, 3.632, 6.168], [10.361, 4.846, 8.343], [5.734, 2.122, 15.589], [3.841, 4.795, 5.646], [1.033, 4.197, 7.429], [7.846, 0.888, 6.757], [8.228, 0.713, 9.927], [4.533, 9.811, 9.848], [4.77, 3.497, 5.247], [7.1, 6.626, 14.31], [9.835, 1.009, 9.81], [3.766, 9.888, 11.442], [8.081, 8.376, 6.742], [1.217, 0.791, 8.079], [6.816, 4.38, 11.437], [1.856, 8.238, 7.26], [3.399, 7.914, 17.052], [0.448, 0.008, 9.248], [8.982, 2.022, 6.461], [10.392, 9.069, 8.712], [6.579, 6.739, 12.775], [6.46, 9.872, 12.661], [7.158, 6.558, 17.304], [2.26, 1.358, 6.977], [3.602, 4.779, 7.246], [3.718, 9.927, 8.47], [7.695, 3.123, 11.933], [2.317, 4.683, 5.054], [6.992, 6.554, 10.19], [1.524, 2.141, 13.917], [7.567, 8.204, 8.302], [1.594, 2.268, 5.828], [10.159, 4.002, 5.216], [4.715, 6.122, 5.325], [6.066, 3.047, 6.13], [10.148, 5.898, 12.229], [5.458, 0.532, 10.4], [0.318, 7.854, 7.736], [0.245, 6.421, 8.509], [1.479, 10.188, 10.461], [8.157, 9.908, 6.201], [4.38, 9.161, 17.35], [4.162, 3.597, 8.188], [9.228, 3.466, 12.211], [5.318, 0.283, 12.061], [7.372, 3.883, 5.606], [3.384, 2.216, 7.789], [7.768, 0.681, 8.343], [3.17, 9.232, 7.094], [5.41, 7.195, 6.335], [4.069, 3.811, 9.772], [8.713, 6.404, 14.273], [2.157, 10.268, 11.894], [5.585, 6.609, 7.85], [2.811, 0.039, 6.2], [1.844, 1.164, 12.647], [9.612, 7.793, 6.615], [8.996, 4.578, 7.491], [4.389, 8.449, 6.403], [5.712, 3.369, 7.702], [4.588, 6.754, 17.168], [4.249, 10.411, 22.517], [2.057, 7.706, 17.92], [5.722, 10.412, 21.132], [0.813, 1.601, 17.227], [2.957, 8.668, 22.89], [8.242, 6.91, 20.938], [7.287, 1.708, 19.207], [6.644, 10.478, 17.413], [8.577, 9.395, 15.036], [8.245, 3.411, 20.939], [6.996, 8.518, 19.186], [4.249, 3.412, 22.52], [6.833, 5.164, 21.424], [4.101, 1.339, 18.586], [10.284, 4.937, 14.336], [5.716, 6.912, 21.13], [0.15, 1.661, 22.94], [0.15, 8.663, 22.943], [5.793, 1.794, 17.613], [7.133, 5.122, 19.311], [8.36, 3.594, 18.855], [10.122, 3.212, 17.769], [1.965, 4.942, 19.193], [2.996, 10.412, 20.932], [5.397, 8.66, 22.945], [9.778, 0.459, 17.822], [9.501, 3.411, 22.52], [6.834, 8.097, 15.09], [1.583, 5.166, 21.418], [1.755, 1.754, 19.294], [9.636, 5.187, 19.157], [0.527, 6.968, 14.111], [1.586, 1.663, 21.417], [0.465, 6.915, 21.127], [7.267, 3.352, 17.09], [6.836, 1.662, 21.425], [4.208, 4.359, 15.558], [1.236, 4.884, 15.718], [6.246, 8.398, 17.198], [8.534, 6.87, 18.791], [5.721, 3.412, 21.133], [1.808, 10.336, 17.786], [1.586, 8.664, 21.416], [0.47, 10.413, 21.127], [0.148, 5.163, 22.943], [5.395, 5.163, 22.946], [2.229, 3.196, 17.14], [3.178, 3.274, 18.912], [9.499, 6.912, 22.52], [8.247, 10.406, 20.94], [8.47, 8.858, 17.02], [9.687, 8.667, 19.25], [0.746, 1.53, 15.194], [8.214, 10.232, 18.777], [2.994, 3.414, 20.936], [9.504, 10.409, 22.519], [8.208, 5.164, 22.894], [8.21, 1.664, 22.895], [0.643, 5.041, 17.734], [2.954, 5.168, 22.889], [6.469, 5.325, 14.983], [8.27, 0.815, 15.047], [6.835, 8.662, 21.423], [2.99, 6.921, 20.934], [0.469, 3.414, 21.128], [2.958, 1.665, 22.889], [4.246, 6.914, 22.518], [5.398, 1.662, 22.946], [0.328, 8.819, 17.616], [10.166, 6.814, 17.376], [8.208, 8.661, 22.896], [5.714, 5.079, 16.826], [4.669, 1.309, 13.064], [9.033, 3.664, 15.131], [0.115, 9.228, 15.537], [1.445, 8.378, 14.511], [4.949, 3.727, 18.161], [2.781, 0.503, 18.908], [4.683, 2.967, 14.069], [2.896, 8.002, 15.49], [8.897, 8.69, 13.117], [4.242, 3.833, 12.543], [7.826, 9.372, 12.075], [0.9, 3.527, 13.3], [6.953, 2.779, 13.392], [8.1, 9.813, 10.672], [0.271, 4.403, 11.502], [2.702, 3.902, 15.75], [9.621, 7.205, 13.158], [2.904, 2.634, 14.624], [2.111, 4.752, 11.229], [7.644, 2.521, 15.118]]}, "structure_after_r2SCAN": {"cell_angstrom": [10.5, 10.5, 28.0], "elements": "O Si Si Si O O O Si O O O Si Si O Si O Si Si Si O Si O O Si O O O Si Si O O O O O Si O O Si O O Si O O O O Si O O Si O O O O Si O Si O O O Si Si O O Si O O O O O O O O Hf O O Hf O O O O Hf O O Hf Hf O Hf O O O Hf O Hf O O O O O Hf O Hf O O O Hf O O Hf O O Hf Hf O O Hf O O O O Hf Hf O O O O Hf O Hf O O Hf O O O Hf O O O Hf O Hf O O Hf O O O Ti O Be Ti O O O Be O O O Ti Be Be O O Ti", "tags": "11100011111001000110111001011001110001011000001100101011000001110010000121212211121221122211111221212111221211112122221122111122221211222222112111111111111111111111", "positions_angstrom": [[4.579, 5.909, 10.997], [3.623, 4.595, 11.111], [6.38, 7.42, 9.011], [1.159, 3.825, 5.843], [6.919, 7.622, 5.858], [6.469, 1.469, 6.08], [10.219, 4.069, 9.721], [6.163, 5.777, 11.325], [1.9, 8.99, 12.999], [7.725, 1.944, 10.791], [5.347, 8.416, 9.757], [8.874, 3.632, 6.168], [10.361, 4.846, 8.343], [5.581, 1.826, 15.357], [3.841, 4.795, 5.646], [1.033, 4.197, 7.429], [7.846, 0.888, 6.757], [8.28, 0.684, 9.91], [4.559, 9.785, 9.82], [4.77, 3.497, 5.247], [6.923, 6.301, 14.234], [9.897, 0.938, 9.862], [3.801, 9.78, 11.404], [8.081, 8.376, 6.742], [1.217, 0.791, 8.079], [6.658, 4.256, 11.26], [1.856, 8.238, 7.26], [3.184, 7.52, 17.343], [0.502, -0.041, 9.255], [8.982, 2.022, 6.461], [10.392, 9.069, 8.712], [6.406, 6.523, 12.724], [6.4, 9.82, 12.662], [7.028, 6.13, 17.095], [2.26, 1.358, 6.977], [3.602, 4.779, 7.246], [3.718, 9.927, 8.47], [7.638, 3.129, 11.872], [2.317, 4.683, 5.054], [7.006, 6.517, 10.166], [1.423, 1.995, 13.619], [7.567, 8.204, 8.302], [1.594, 2.268, 5.828], [10.159, 4.002, 5.216], [4.715, 6.122, 5.325], [6.066, 3.047, 6.13], [10.019, 5.986, 11.932], [5.46, 0.517, 10.375], [0.318, 7.854, 7.736], [0.245, 6.421, 8.509], [1.524, 9.928, 10.405], [8.157, 9.908, 6.201], [4.244, 8.743, 17.349], [4.162, 3.597, 8.188], [9.073, 3.699, 12.319], [5.278, 0.235, 12.02], [7.372, 3.883, 5.606], [3.384, 2.216, 7.789], [7.768, 0.681, 8.343], [3.17, 9.232, 7.094], [5.41, 7.195, 6.335], [3.979, 3.75, 9.767], [8.548, 6.153, 14.128], [2.181, 10.067, 11.852], [5.585, 6.609, 7.85], [2.811, 0.039, 6.2], [1.803, 1.038, 12.375], [9.612, 7.793, 6.615], [8.996, 4.578, 7.491], [4.389, 8.449, 6.403], [5.712, 3.369, 7.702], [4.36, 6.316, 17.265], [4.169, 9.82, 22.23], [1.993, 7.646, 18.464], [5.641, 9.821, 20.845], [0.651, 1.122, 16.81], [2.876, 8.078, 22.602], [8.162, 6.319, 20.651], [7.166, 1.152, 18.905], [6.593, 9.977, 17.031], [8.341, 9.134, 14.983], [8.165, 2.82, 20.652], [6.899, 8.036, 18.959], [4.169, 2.821, 22.233], [6.753, 4.573, 21.137], [3.977, 0.825, 18.196], [10.059, 4.67, 14.134], [5.636, 6.322, 20.843], [0.07, 1.07, 22.653], [0.07, 8.072, 22.656], [5.68, 1.295, 17.313], [6.942, 4.56, 18.997], [8.226, 3.064, 18.603], [9.954, 2.63, 17.54], [1.827, 4.402, 18.908], [2.916, 9.822, 20.644], [5.317, 8.069, 22.658], [9.744, -0.104, 17.602], [9.421, 2.82, 22.233], [6.617, 7.763, 14.993], [1.503, 4.575, 21.131], [1.653, 1.16, 18.977], [9.463, 4.674, 18.826], [0.384, 6.725, 13.962], [1.506, 1.072, 21.13], [0.385, 6.324, 20.84], [7.123, 2.907, 16.869], [6.756, 1.071, 21.138], [4.024, 4.078, 15.514], [1.083, 4.488, 15.47], [6.06, 7.95, 17.058], [8.493, 6.43, 18.512], [5.641, 2.822, 20.846], [1.762, 9.961, 17.193], [1.505, 8.073, 21.128], [0.39, 9.822, 20.839], [0.068, 4.572, 22.656], [5.314, 4.572, 22.659], [2.017, 2.743, 16.877], [3.024, 2.709, 18.63], [9.419, 6.321, 22.233], [8.167, 9.815, 20.652], [8.38, 8.305, 16.862], [9.583, 8.168, 19.031], [0.566, 1.3, 14.795], [8.138, 9.719, 18.525], [2.914, 2.823, 20.649], [9.424, 9.818, 22.232], [8.127, 4.573, 22.606], [8.13, 1.073, 22.608], [0.491, 4.444, 17.474], [2.874, 4.577, 22.602], [6.271, 4.985, 14.886], [8.182, 0.601, 14.971], [6.755, 8.071, 21.136], [2.91, 6.33, 20.647], [0.389, 2.823, 20.84], [2.878, 1.074, 22.601], [4.166, 6.323, 22.231], [5.318, 1.071, 22.659], [0.29, 8.376, 17.435], [10.247, 6.372, 17.184], [8.127, 8.07, 22.609], [5.58, 4.677, 16.819], [4.567, 1.303, 12.914], [8.91, 3.463, 15.103], [-0.103, 8.936, 15.365], [1.295, 8.093, 14.488], [4.823, 3.183, 17.971], [2.654, 0.007, 18.39], [4.565, 2.912, 13.976], [2.283, 7.497, 15.932], [8.73, 8.516, 13.069], [4.099, 3.896, 12.506], [7.749, 9.308, 12.042], [0.837, 3.398, 13.008], [6.874, 2.654, 13.258], [8.067, 9.805, 10.67], [0.26, 4.499, 11.37], [2.509, 3.586, 15.55], [9.456, 7.05, 13.028], [2.771, 2.442, 14.401], [2.052, 4.927, 11.117], [7.528, 2.285, 14.973]]}, "run_times": ["melt and quench of 2 cells with the learned potential PET-MAD, 64 runs (164 atoms): 2,217 to 6,527 s each on 4 vCPUs (AMD EPYC, Intel Xeon).", "r²SCAN relaxation, 128 runs (164 atoms): 104 to 839 s each on 16 vCPUs (AMD EPYC, Intel Xeon).", "HSE06 single point, 4 runs (164 atoms): 380 to 562 s each on 16 vCPUs (AMD EPYC)."]}